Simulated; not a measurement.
{"formula": "Ca2Pd4AlSi3", "space_group": "P-4m2", "property": "plasma frequency and Fermi velocity", "method": {"name": "r²SCAN", "program": "The DFT code and BoltzTraP2 26.3.1", "known_error": "In our tests on 28 metals, its plasma frequencies missed the measured ones by 13% in the median and were mostly too high, most of all in the magnets Fe and FeSn, at 1.7 and 2.6 times the measured."}, "notes": ["BoltzTraP2 interpolated the bands from 720 irreducible k-points. The sums over the Fermi surface are at 300 K, without spin–orbit coupling. The plasma frequency is Drude's, unscreened. All electrons are taken to have one mean free path λ, which isn't calculated. Correlations that make electrons heavier are left out."], "values": {"plasma_frequency_eV": 5.08, "rms_fermi_velocity_1e5_m_per_s": 5.99, "resistivity_times_mean_free_path_1e-16_ohm_m2": 11.8, "lowest_plasma_frequency_eV": 4.33, "highest_plasma_frequency_eV": 5.42, "resistivity_times_mean_free_path_along_best_axis_1e-16_ohm_m2": 10.0, "resistivity_times_mean_free_path_along_worst_axis_1e-16_ohm_m2": 18.6}, "structure": {"cell": {"a": 4.169, "c": 10.179}, "sites": [["Ca", "2g", 0, 0.5, 0.248], ["Pd", "1a", 0, 0, 0], ["Pd", "1b", 0.5, 0.5, 0], ["Pd", "2g", 0, 0.5, 0.6363], ["Al", "1c", 0.5, 0.5, 0.5], ["Si", "1d", 0, 0, 0.5], ["Si", "2g", 0, 0.5, 0.8735]], "relaxed_in": "r²SCAN", "starting_structure": "a calculated one from the Alexandria database"}, "ground_state": {"method": "r²SCAN", "program": "dft", "energy_above_hull_meV_per_atom": 44, "magnetic_order": "none"}, "notes_on_the_results": {"notes": ["The plasma frequency is 5.42 eV in the ab plane and 4.33 along c, with a root mean square of 5.08. On their own k-mesh, these sums have 0.49 states per eV and atom at the Fermi level.", "The resistivity times λ is 10.0 × 10⁻¹⁶ Ω m² in the ab plane and 18.6 along c, with a harmonic mean of 11.8."]}, "run_times": {"this_property": ["r²SCAN single point with band energies (10 atoms, 256 k-points, bands at 50 k-points): 33 s on 4 vCPUs (Intel Xeon).", "r²SCAN single point with band energies, 6 runs (10 atoms, 256 k-points): from 12 s (bands at 126 k-points) to 27 s (bands at 720 k-points) on 16 vCPUs (AMD EPYC), summing to 1.7 min.", "BoltzTraP2, band interpolation and Boltzmann transport, 4 runs (10 atoms, 8 bands): from 4 s (50 irreducible k-points) to 9 s (720 irreducible k-points) on 4 vCPUs (AMD EPYC), summing to 24 s.", "Together these used 31 vCPU-minutes."]}}